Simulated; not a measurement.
{"formula": "Cd2SnO4", "space_group": "Pbam", "property": "relaxed structure and ground state", "method": {"name": "revPBE+D3", "program": "dft", "in_general": "The crystal is relaxed with density functional theory in a plane-wave PAW code, using revPBE+D3, with spin. That is revPBE, a GGA functional, with the D3(BJ) correction for dispersion forces. DFT starts from a learned potential's guess (PET-MAD or PET-OMat) where that lies near the starting structure, and from the starting structure too where the guess goes far. A few collinear magnetic orders are tried wherever a moment survives, and the relaxation keeps the starting symmetry unless such an order lowers it. All this is at 0 K, for perfectly ordered crystals, without zero-point energy, spin–orbit coupling or a Hubbard U."}, "values": {"volume_Å3_per_atom": 12.92, "density_g_per_cm3": 7.48, "formation_energy_eV_per_atom": -1.32, "band_gap_eV": 0.57, "least_direct_gap_eV": 0.59, "magnetic_order": "none"}, "structure": {"cell": {"a": 5.628, "b": 9.99, "c": 3.217}, "sites": [["Cd", "4g", 0.0602, 0.3239, 0], ["Sn", "2b", 0, 0, 0.5], ["O", "4g", 0.236, 0.0402, 0], ["O", "4h", 0.1352, 0.8071, 0.5]], "relaxed_in": "revPBE+D3", "starting_structure": "a measured one from the Crystallography Open Database", "before_relaxation": {"space_group": "Pbam", "cell": {"a": 5.546, "b": 9.888, "c": 3.193}, "sites": [["Cd", "4g", 0.058, 0.32, 0], ["Sn", "2b", 0, 0, 0.5], ["O", "4g", 0.21, 0.05, 0], ["O", "4h", 0.13, 0.81, 0.5]]}}, "measured": ["Measured at an unlisted temperature: a = 5.546 Å, b = 9.888 Å and c = 3.193 Å (Trömel, Zeitschrift für anorganische und allgemeine Chemie 371, 237, 1969; COD 1522049). The relaxed volume is 3.3% larger. In the measured cell, the relaxed fractional coordinates put every atom within 0.18 Å of its measured place."], "notes_on_the_results": {"notes": ["Relaxed Cd₂SnO₄: space group Pbam, 14 atoms in the primitive cell, 12.92 Å³ per atom, 7.48 g/cm³", "Neighbours: Cd has 6 O at 2.27 to 2.45 Å [CdO₆ trigonal prism]. Sn has 6 O (2 at 2.07 and 4 at 2.12 Å) [SnO₆ octahedron, angles 82 to 98°]. O1 has 2 Sn at 2.12 Å and 2 Cd at 2.27 and 2.45 Å. O2 has 1 Sn at 2.07 Å and 4 Cd (2 at 2.35 and 2 at 2.36 Å). The shortest Cd–Cd distance is 3.18 Å, Sn–Sn 3.22 Å and Cd–Sn 3.44 Å.", "DFT ends in this structure both from the starting structure and from a learned potential's guess.", "Formation energy: −1.320 eV per atom, from hcp Cd (space group P6_3/mmc), white Sn (space group I4_1/amd; revPBE+D3 puts this form 96 meV per atom lower than grey Sn) and O₂ molecules.", "Magnetism: no moments survive from a start with parallel spins.", "Band gap (revPBE+D3): 0.57 eV, indirect, from the zone-boundary point k = (0, 0, 0.5) to Γ. The least direct gap is 0.59 eV, at Γ. Here k is in the reciprocal axes of the conventional cell."]}, "run_times": {"this_calculation": ["revPBE+D3 single point, 5 runs (14 atoms): from 10 s (210 k-points) to 27 s (240 k-points) on 4 vCPUs, summing to 1.9 min.", "revPBE+D3 relaxation, 2 runs (14 atoms, 5 steps): 12 s (60 k-points) and 31 s (112 k-points) on 4 vCPUs.", "revPBE+D3 single point with band energies (14 atoms, 112 k-points, bands at 147 k-points): 8 s on 16 vCPUs (Intel Xeon).", "revPBE+D3 single point with band energies, 2 runs (14 atoms, 112 k-points): 13 s (bands at 10 k-points) and 16 s (bands at 18 k-points) on 4 vCPUs (Intel Xeon).", "s-dftd3, D3 dispersion energies at several volumes (14 atoms): 1 s on 4 vCPUs (Intel Xeon).", "Together these used 14 vCPU-minutes."]}}